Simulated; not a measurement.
{"formula": "K3SbTe3", "space_group": "P2_13", "property": "band gap", "method": {"name": "HSE06, without phonons or spin–orbit coupling, but for the values that name the coupling", "program": "dft", "known_error": "In our tests on 150 semiconductors to which it gave 1 to 4 eV, HSE06 missed the measured gap by 0.3 eV on average, and was up to about 1 eV too narrow in ionic ones."}, "notes": ["HSE06's band edges were sought on its k-mesh, at points where the ground state's bands lie at or near their edges, and where its own levels pointed to a narrower gap. So a place that symmetry doesn't fix is usually taken from those bands, and is only rough.", "The change that spin–orbit coupling makes to the gap is from HSE06 made self-consistent with it.", "In our tests on 16 gaps under 4 eV, HSE06 with the coupling was 0.2 eV narrower than measured on average, and it can be 1 eV narrower in an ionic crystal.", "Coordinates of k are in the reciprocal axes of the conventional cell."], "caution": "The crystal's structure or ground state is in some doubt; see the notes after the results.", "values": {"band_gap_eV": 2.4, "gap_type": "direct", "valence_top_at": "near k = (0.22, 0.22, 0.11)", "conduction_bottom_at": "near k = (0.22, 0.22, 0.11)", "least_direct_gap_eV": 2.4, "band_gap_with_spin_orbit_eV": 2.18, "least_direct_gap_with_spin_orbit_eV": 2.18}, "structure": {"cell": {"a": 10.304}, "sites": [["K", "4a", 0.0765, 0.0765, 0.0765], ["K", "4a", 0.3177, 0.3177, 0.3177], ["K", "4a", 0.826, 0.826, 0.826], ["Sb", "4a", 0.5319, 0.5319, 0.5319], ["Te", "12b", -0.0001, 0.2257, 0.3863]], "relaxed_in": "r²SCAN+rVV10", "starting_structure": "a measured one from the Crystallography Open Database"}, "ground_state": {"method": "r²SCAN+rVV10", "program": "dft", "energy_above_hull_meV_per_atom": 0, "band_gap_eV": 1.96, "band_gap_with_spin_orbit_eV": 1.77, "magnetic_order": "none"}, "notes_on_the_results": {"notes": ["The valence bands are as high at a point near k = (0.22, 0, 0), to within 0.01 eV.", "The conduction bands are as low at X, to within 0.01 eV.", "The remaining notes are on the crystal's structure and ground state.", "The ground state's band edges weren't searched for again with spin–orbit coupling, so its gap with that may be too wide."]}, "run_times": {"this_property": ["HSE06 single point with band energies (28 atoms, 2×2×2 k-mesh, bands at 2 k-points): 3.7 min on 32 vCPUs (Intel Xeon).", "HSE06 single point with band energies (28 atoms, 4 k-points, bands at 3 k-points): 5.1 min on 16 vCPUs (Intel Xeon).", "HSE06+SOC single point with band energies (28 atoms, 4 k-points, bands at 3 k-points): 40 min on 32 vCPUs (Intel Xeon).", "Together these used 24 vCPU-hours."]}}